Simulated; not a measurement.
{"formula": "ZnGa3ON3", "space_group": "P1", "property": "point defect", "of": {"defect": "Al on Zn's site", "site": ["Zn", "1a", 0.4902, 0.496, 0.4992]}, "method": {"name": "HSE06 supercell at one k-point, with the atoms held where r²SCAN left them after a search in PBEsol, and corrected for its size", "program": "VASP 6.6.1, with our DFT code for the band gap and the permittivities, and pydefect 0.10.1 for the correction"}, "notes": ["Only the nearest neighbours are listed, so longer bonds may be left out.", "The remaining notes are on the crystal's structure and ground state.", "The gap of an oxide of Zn, Cd, In or tetravalent Sn in r²SCAN is often half the real one."], "caution": "Some of these results are doubtful; see the notes after them.", "structure": {"cell": {"a": 6.395, "b": 6.395, "c": 10.393, "alpha": 90.03, "beta": 90.05, "gamma": 119.99}, "sites": [["Zn", "1a", 0, 0, 0], ["Zn", "1a", 0.1609, 0.8238, 0.2469], ["Zn", "1a", 0.4902, 0.496, 0.4992], ["Zn", "1a", 0.6615, 0.8387, 0.7503], ["Ga", "1a", 0.1494, 0.3239, 0.7559], ["Ga", "1a", 0.1569, 0.3376, 0.2557], ["Ga", "1a", 0.1579, 0.8303, 0.7543], ["Ga", "1a", 0.4832, 0.9973, 0.0055], ["Ga", "1a", 0.4829, 0.487, 0.0044], ["Ga", "1a", 0.5011, 0.0031, 0.5057], ["Ga", "1a", 0.6481, 0.828, 0.2561], ["Ga", "1a", 0.6577, 0.3231, 0.7541], ["Ga", "1a", 0.6584, 0.3285, 0.2543], ["Ga", "1a", 0.983, 0.4841, 0.5039], ["Ga", "1a", 0.985, 0.0023, 0.5061], ["Ga", "1a", 0.9913, 0.4963, 0.0042], ["O", "1a", 0.1554, 0.8286, 0.4501], ["O", "1a", 0.4846, 0.4846, 0.7016], ["O", "1a", 0.6442, 0.8216, 0.9498], ["O", "1a", 0.9831, 1.0011, 0.1995], ["N", "1a", 0.1498, 0.326, 0.4403], ["N", "1a", 0.1599, 0.338, 0.9402], ["N", "1a", 0.16, 0.8228, 0.9407], ["N", "1a", 0.4841, 0.9993, 0.69], ["N", "1a", 0.4898, 0.4957, 0.1915], ["N", "1a", 0.4992, 0.0016, 0.1899], ["N", "1a", 0.6564, 0.3294, 0.9406], ["N", "1a", 0.6594, 0.3262, 0.4404], ["N", "1a", 0.6602, 0.8367, 0.441], ["N", "1a", 0.9837, 0.4865, 0.19], ["N", "1a", 0.9896, 0.4962, 0.6905], ["N", "1a", 0.9998, 0.9996, 0.6908]], "relaxed_in": "r²SCAN", "starting_structure": "a calculated one from the Open Quantum Materials Database"}, "values": {"host_band_gap_eV": 2.61, "stable_charges": [1, 0], "further_charges_may_be_stable": true, "transition_levels": [{"charges": "+1/0", "above_valence_band_eV": 2.58, "below_conduction_band_eV": 0.03, "kind": "shallow donor"}]}, "ground_state": {"method": "r²SCAN", "program": "our DFT code", "energy_above_hull_meV_per_atom": 32, "magnetic_order": "none"}, "notes_on_the_results": {"notes": ["Charges from +1 to −1 were calculated, in a supercell of 96 atoms whose images lie 11.1 Å apart. There, at one mean-value k-point, away from Γ, VASP relaxed twelve defect structures with PBEsol, and then, with r²SCAN, the best at each charge that the defect held. A relaxation stops, often at its first step in the second functional, once it is predicted to gain under 4 meV more in the first or 8 meV in the second, and that gain is counted. One that runs out of steps may have up to 50 meV left. The size correction (after Kumagai and Oba) uses a static permittivity of 9.6 to 10.9 by axis. Of three sites it is on the one that is lowest at a charge of +1, by 0.21 and 0.29 eV in PBEsol. Its other charges were started only there, and on another site its levels may differ. Of the four sites that Zn has, only three were calculated.", "VASP then ran HSE06 on two of the defect's structures and on the perfect cell, with the atoms held. Those are the states that were stable in r²SCAN or might become so, and the hybrid hasn't tested any other charge. The valence-band top is the perfect cell's highest level, moved by r²SCAN's step from its k-point to the true top, and the gap of 2.6 eV is HSE06's by our DFT code.", "As the Fermi level rises through the gap, the defect's charge goes from +1 to 0. (+1/0) is shallow: no deeper state of its electron was found, and a hydrogen-like model with a calculated band mass of 0.19 free-electron masses binds it by roughly 0.026 eV. No negative state was found to be stable in the gap.", "Counting from the valence-band top, the study from r²SCAN's energies, in the same gap, has (+1/0) shallow, about 0.026 eV from the conduction-band bottom by a hydrogen-like model.", "At a charge of +1, it has 1 O at 1.87 Å and 3 N at 1.87 Å, where Zn had 3 N at 1.98 Å and 1 O at 2.10 Å.", "In HSE06 some of the charge is in a band at a charge of 0, so that state is left out.", "At a charge of −1 the extra electrons spread widely from each of the search's usual starting structures that settled in PBEsol, whose conduction band lies too low. So four distorted starting structures were relaxed again at a k-point where that band lies 0.74 eV higher. None gave a settled structure with those electrons localised in the gap. A DX centre isn't ruled out.", "These further numbers aren't settled. A state at a charge of 0 isn't counted, since some of the charge is in a band. If it is counted, then by HSE06's own states, at +1 and 0, (+1/0) lies 0.67 eV inside the conduction band. The energy of so spread an electron depends on the cell. At its one k-point, the perfect crystal's lowest empty level lies 1.01 eV above the conduction-band bottom, and the electron gains up to 0.12 eV by exchange with itself.", "A shallow level's depth isn't the hybrid's own, since the model takes its mass and permittivity from the study in r²SCAN. HSE06 often makes so wide a gap too narrow, by a few tenths of an eV or, in the widest, by over 2 eV, so levels may lie further from one edge or both than is given, and one just inside the true gap may be missed."], "on_the_method": {"known_error": "Twenty donors' levels were 0.13 eV from measured ones on average, but the eight deeper than 0.1 eV were 0.3 off and the worst 1.2."}}, "run_times": {"this_property": ["Our DFT code, r²SCAN single point (32 atoms, 32 k-points): 27 s on 4 vCPUs (Intel Xeon 6975P-C).", "Our DFT code, HSE06 single point (32 atoms, 32 k-points): 8.1 min on 16 vCPUs (AMD EPYC).", "Our DFT code, r²SCAN single point with band energies (32 atoms, 60 k-points, bands at 4 k-points): 56 s on 16 vCPUs (Intel Xeon).", "Our DFT code, r²SCAN DFPT Γ-point phonons, permittivity and Born charges with their ground state (32 atoms, 60 k-points, 120-point k-mesh for the density and further k-points of its own for the field's response): 13 min on 16 vCPUs (AMD EPYC).", "pydefect, finite-size charge corrections, 12 runs: 2 to 3 s each on 4 vCPUs, summing to 33 s.", "Its runs, timed or not, include those on the perfect crystal, and the semilocal search for the defect's structures."]}}